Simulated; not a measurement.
{"formula": "BaPd2Au3", "space_group": "P6/mmm", "property": "Bader charges", "method": {"name": "r²SCAN, with Bader's analysis of the density", "program": "our DFT code", "known_error": "In our tests on over 100 crystals, our DFT code's and VASP's mean charges of an element differed by 0.01 e in the median, and by about 0.3 e at most, in perchlorates, where our DFT code's match a calculation with all the electrons."}, "notes": ["A Bader charge is not an oxidation state: in a salt it's usually smaller, and in an alloy it also counts how the atoms share the space.", "Our own script averages the atoms' charges, and gives any maximum of the density on a bond between two like atoms of a non-metal or metalloid to those atoms.", "Electrons between the atoms, as in an electride, count as an atom's unless the density has a maximum there.", "The values leave out spin–orbit coupling."], "values": {"mean_charges_e": {"Ba": 1.36, "Pd": -0.19, "Au": -0.33}, "mean_basin_volumes_Å3": {"Ba": 24.4, "Pd": 18.1, "Au": 21.5}}, "structure": {"cell": {"a": 5.655, "c": 4.516}, "sites": [["Ba", "1a", 0, 0, 0], ["Pd", "2c", "1/3", "2/3", 0], ["Au", "3g", 0.5, 0, 0.5]], "relaxed_in": "r²SCAN", "starting_structure": "a calculated one, made by putting other elements into a structure from the Materials Project or the Crystallography Open Database and relaxing it with the learned potential PET-OMat"}, "ground_state": {"method": "r²SCAN", "program": "our DFT code", "energy_above_hull_meV_per_atom": 0, "magnetic_order": "none"}, "run_times": {"this_property": ["Our DFT code, r²SCAN single point with Bader charges (6 atoms, 891 k-points): 10 s on 4 vCPUs (AMD EPYC)."]}}